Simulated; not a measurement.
{"formula": "Mg2HfTiN4", "space_group": "P2/m", "property": "effective masses", "method": {"name": "r²SCAN without spin–orbit coupling or phonons, as the bare bands' conductivity masses, averaged over each edge's carriers at 300 K", "program": "The DFT code and BoltzTraP2 26.3.1"}, "notes": ["A carrier's mass is the harmonic mean over directions.", "The distance to the next band is the least at one k-point, among the states within 0.1 eV of the edge."], "caution": "Some of these results are doubtful; see the notes after them.", "structure": {"cell": {"a": 5.363, "b": 3.103, "c": 5.36, "beta": 109.45}, "sites": [["Mg", "1a", 0, 0, 0], ["Mg", "1e", 0.5, 0.5, 0], ["Hf", "1f", 0, 0.5, 0.5], ["Ti", "1g", 0.5, 0, 0.5], ["N", "2m", 0.2532, 0, 0.7356], ["N", "2n", 0.2639, 0.5, 0.2685]], "relaxed_in": "r²SCAN", "starting_structure": "a calculated one from the Alexandria database"}, "values": {"electron_mass_mₑ": 0.49, "electron_masses_by_direction_mₑ": {"along b": 0.35, "at 7° from [101]": 0.43, "at 7° from [10−1]": 1.0}, "electron_density_of_states_mass_mₑ": 0.69, "effective_density_of_conduction_states_at_300_K_per_cm3": 1.4e+19, "conduction_bottom_at": "Γ", "distance_to_the_next_conduction_band_eV": 0.06, "hole_mass_mₑ": 0.58, "hole_masses_by_direction_mₑ": {"at 2° from a": 0.37, "along b": 0.49, "at 2° from the normal to the ab plane": 2.0}, "hole_density_of_states_mass_mₑ": 0.88, "effective_density_of_valence_states_at_300_K_per_cm3": 2.1e+19, "valence_top_at": "Γ", "distance_to_the_next_valence_band_eV": 0.0}, "ground_state": {"method": "r²SCAN", "program": "dft", "energy_above_hull_meV_per_atom": 30, "magnetic_order": "none"}, "notes_on_the_results": {"notes": ["The gap of these bands, 0.90 eV, is well under HSE06's with spin–orbit coupling, 1.54, so their edges may be other states than the real ones, or have other shapes.", "The remaining notes are on the crystal's structure and ground state.", "At its size, the gap in r²SCAN is typically 20 to 40% too narrow, by our tests, and can be under half the real one."], "on_the_method": {"known_error": "These bands' gap is far from HSE06's, which our tests don't cover, and a light band's mass can then be off by a factor of two or more."}}, "run_times": {"this_property": ["r²SCAN single point with band energies, 2 runs (8 atoms, 250 k-points): 13 s (bands at 180 k-points) and 15 s (bands at 262 k-points) on 4 vCPUs (AMD EPYC).", "r²SCAN single point with band energies, 3 runs (8 atoms, 250 k-points): from 7 s (bands at 320 k-points) to 9 s (bands at 289 k-points) on 16 vCPUs (AMD EPYC), summing to 23 s.", "BoltzTraP2, band interpolation and Boltzmann transport (8 atoms, 5 bands, 699 irreducible k-points): 16 s on 4 vCPUs (Intel Xeon).", "Together these used 9.1 vCPU-minutes."]}}